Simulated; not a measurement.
{"formula": "Mg2Pt2Zn3", "space_group": "C2/m", "property": "electric field gradients and quadrupole couplings", "method": {"name": "r²SCAN", "program": "dft", "known_error": "These runs use's own PAW data, which differ from the ground state's."}, "notes": ["The gradients are for atoms at rest. Vzz is the tensor's principal value of largest size. A coupling is the size of eQVzz/h, for the isotope's tabulated quadrupole moment Q (Stone, IAEA, INDC(NDS)-0833, 2021). A site's number counts its element's sites in the structure's order.", "Spin–orbit coupling is left out, which can move the gradients at and beside Pt. In our tests it moved some heavy elements' by next to nothing, and Bi's in Bi₂Se₃ by over half.", "We haven't compared a gradient at Pt with measurement, so the known error doesn't cover it."], "caution": "Some of these results are doubtful; see the notes after them.", "structure": {"cell": {"a": 9.035, "b": 3.777, "c": 6.209, "beta": 95.56}, "sites": [["Mg", "4i", 0.1363, 0, 0.4267], ["Pt", "4i", 0.4206, 0, 0.2658], ["Zn", "2a", 0, 0, 0], ["Zn", "4i", 0.2847, 0, 0.8672]], "relaxed_in": "r²SCAN", "starting_structure": "a calculated one from the Alexandria database"}, "values": {"sites": {"Mg": {"Vzz_1e21_V_per_m2": 0.6, "asymmetry": 0.28, "isotope": "25Mg", "quadrupole_coupling_size_MHz": 2.89, "highest_NQR_line_MHz": 0.855}, "Pt": {"Vzz_1e21_V_per_m2": -12.1, "asymmetry": 0.15, "Vzz_axis": "at 35° to its shortest bond (to Zn)"}, "Zn1": {"Vzz_1e21_V_per_m2": 6.69, "asymmetry": 0.02, "isotope": "67Zn", "quadrupole_coupling_size_MHz": 19.7, "highest_NQR_line_MHz": 5.92}, "Zn2": {"Vzz_1e21_V_per_m2": -3.9, "asymmetry": 0.39, "isotope": "67Zn", "quadrupole_coupling_size_MHz": 11.5, "highest_NQR_line_MHz": 3.36}}}, "ground_state": {"method": "r²SCAN", "program": "dft", "energy_above_hull_meV_per_atom": 48, "magnetic_order": "none"}, "notes_on_the_results": {"notes": ["By Löwdin's projections in the DFT code, Pt's d orbitals hold 9.41 electrons, and dxy + dx²−y² − (dxz + dyz)/2 − dz² is +0.02, with z along the axis of Vzz. These counts move charge from anions to cations, so they compare only between sites with like neighbours, and to about 0.03 electron. A positive imbalance makes Vzz more positive, but uneven p orbitals, which aren't counted, often outweigh it.", "The gradient at Pt is what is left of large parts that cancel.", "At Mg, Zn1 and Zn2, a coarser mesh of k-points may change the gradient by up to a quarter, or by 0.04 × 10²¹ V/m² where it is small.", "The remaining notes are on the crystal's structure and ground state.", "Another structure of this formula, one from Alexandria in space group C2/m too but with its atoms arranged differently, lies 11 meV per atom below the crystal."]}, "run_times": {"this_property": ["r²SCAN single point with electric field gradients (7 atoms, 4,032 k-points): 21 s on 16 vCPUs (Intel Xeon).", "r²SCAN single point with electric field gradients on a coarser k-mesh as a check (7 atoms, 1,920 k-points): 34 s on 4 vCPUs (Intel Xeon).", "r²SCAN single point (7 atoms, 864 k-points): 14 s on 16 vCPUs (Intel Xeon).", "Together these used 12 vCPU-minutes."]}}